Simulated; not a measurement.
{"film": "amorphous In–Zn oxide (In:Zn = 2:1)", "defect": "two H in an oxygen vacancy", "method": "Plane-wave PAW DFT in our DFT code, at the one k-point (¼, ¼, ¼) and at the film's own fixed lattice. r²SCAN found the structures, with the middle of a smooth cutoff at 330 eV in the searches and then at 540 eV. HSE06, DD-PBE0 and HISS are single points at those structures, at 510 eV. DD-PBE0 has 1/ε∞ = 0.246 of exact exchange, by the film's calculated ε∞, and HISS is a double range-separated hybrid. An even number of electrons was relaxed without spin, and then tested for a lower magnetic state in r²SCAN, but in the hybrids only at saddles with a narrow gap. \"HSE06, relaxed\" is no single point, but has each structure converged again in HSE06. At each charge DFT relaxed starting structures about the site, and for a full shell that stayed there a learned potential proposed more. The lowest form at the site was taken, which needn't be the lowest in the cell. Where hops were searched, it then settled, step by step, into any lower minimum that it reaches with its electrons kept, either over less than 0.2 eV or, if that minimum is no hop away, by a way no higher than its lowest hop. Values are for the settled form unless they say otherwise. At charge 0 only forms with both H on metals were searched, and others may lie lower. At +2, which was searched less widely, the pair is H₂, or one H on metal with a hydroxyl near it. A formation energy has the Fermi level at the conduction edge, counts O from ½O₂ and H from ½H₂ at rest, and has Kumagai and Oba's correction for a charge's images. A level (q/q′) is the Fermi level at which those charges tie. Levels are counted from the same method's conduction edge in the perfect cell, with its atoms at rest, so a negative one is in the gap and a positive one in the band. A hop moves an O or H by over 1.5 Å to another site, or changes what an H is bonded to. It keeps any trapped electrons at every minimum and saddle on its way, and in r²SCAN has a barrier back of at least 0.15 eV. Its barrier is r²SCAN's highest saddle over the start, with no zero-point energy or correction for images. Where it has several, those within 0.1 eV of that one were tested too, and some lower ones, as where its prefactor is large. Its rate adds the waiting time over any of them that lengthens the wait by a quarter or more in some method. An untested one may still be the slowest. A rate is along that one way, and counts no time in any minimum but the start. A hop's end may fall further. A single hop may be undone, so these aren't the activation energies of diffusion. Rates are from harmonic transition-state theory with quantum modes and no thermal expansion, times Skodje and Truhlar's tunnelling factor for a parabolic barrier. A prefactor is one saddle's rate divided by exp(−barrier/kT), so it includes the zero-point energy, which the barrier leaves out. Every method's rate has r²SCAN's prefactor, in which any other mode within 15 cm⁻¹ of zero counts as 15. A site that has no such form, as one that traps nothing, has no value. A hop is a site's lowest of its sort in r²SCAN, even where the defect would sooner ionise. A site has no value where none of that sort was converged, and may have none where its search suggests a lower one, so those that have one needn't be typical. Nor has it one in a method in which the hop is shallow, with a filled level at its start or a counted saddle over the conduction edge or within 0.3 eV of it. Two sites of a cell that give the same values, as where they lead to one form, count once. Each quantity is over the sites that have it in all the methods shown, and a method that lacks over a fifth of its sites isn't shown. Sites are grouped by the metals about the vacant site, the hydroxyl's O or the hydride, and for a level about the O that was taken out.", "film's_making": "The film is modelled by 8 cubic, periodic and stoichiometric cells of 168 atoms, with no surface and no hydrogen of their own. A learned potential cooled each from a melt, at 30 K/ps from 1,900 to 700 K, at no pressure. Most compositions were cooled more slowly, but those like this one then tend to crystallise. r²SCAN relaxed the cells to zero pressure, though a cube keeps a shear stress of about 1 GPa, and aged them: it put a vacancy (neutral, and +2) or a proton at each O, or a hydride beside each metal atom, relaxed, undid that and relaxed again, and kept any form that was over 0.04 eV lower with no O–O or metal–metal bond. A wider search can still find lower ones. A sputtered or ALD film isn't made so, and its structure may differ.", "known_errors": {"levels": "At 34 sites r²SCAN's search was repeated with twice the effort and another seed. Of their 60 forms, 49 kept their energy within 0.05 eV. Seven came out lower, by up to 0.4 eV (about 30% of r²SCAN's gap), and four higher, by up to 0.75. Forms in five compositions were relaxed again in cells eight times as large, in r²SCAN at the lower cutoff and with no new search. Some bare vacancies then gave their electrons to the band, and fell by 0.4 to 1.5 eV (30% of r²SCAN's gap or more), so the small cell can hold forms that a film wouldn't. They were all three neutral ones whose filled level lay within 0.3 eV of the conduction edge, three of 13 from there to 0.7, and seven of nine at +1 within 0.6, but none of 13 deeper forms. With electrons kept at the defect, 39 levels moved by 0.05 eV (root mean square; 4% of that gap), and 81 formation energies by 0.06, but 20 others, in which more than five atoms move over 0.5 Å, by 0.18 (15%). At the same structures, 16 r²SCAN levels differed in VASP by 0.04 eV, and 40 formation energies by 0.07 (root mean squares; 3 and 5% of the gap). From each method's conduction edge, 29 levels lay on average 0.57 eV higher in r²SCAN than in the RPA with G₀W₀'s edge, and 0.40 higher in HSE06 (19 and 14% of G₀W₀'s gap). DD-PBE0's and HISS's differed from the RPA's by 2 and 5% of it (root mean squares), though their gaps are 17% wider.", "hops": "At 34 sites r²SCAN's search was repeated with twice the effort and another seed. Of their 50 lowest barriers, 37 stayed within 0.05 eV. The rest moved by a median of 24%, and three several-fold, mostly as the defect began in another form. At the full cutoff and with opposite finite differences, 12 hops' r²SCAN prefactors moved by 0.08 of a decade (root mean square; 20%), but the harmonic approximation itself wasn't tested. Converged again in cells eight times as large, in r²SCAN at the lower cutoff, 61 barriers moved by 0.10 eV (root mean square; 12% of their mean), and most where the defect rearranges the film widely. Nine more had saddles whose filled level lay over r²SCAN's conduction edge or within 0.3 eV of it, and at least four of those ionised. Even with their electrons kept at the defect, the nine fell by 25% on average (17% in HSE06 at those structures), and two by over 75%. At the same structures, 31 r²SCAN barriers differed in VASP by 0.05 eV (root mean square; 6%). Against the RPA at the same structures, 36 barriers of defects with H were on average 12% lower in r²SCAN, and 7 to 8% in HSE06 and DD-PBE0, while HISS's scattered by 12%. For 24 of bare vacancies, the root mean square difference was 5% in HSE06 and DD-PBE0, 10% in r²SCAN and 14% in HISS."}, "lab_check": {"levels": "We found no measured thermodynamic level or formation energy of this defect in an amorphous film, so those and their trends with composition are unchecked. HSE06's gap of amorphous InGaZnO₄ is 21% under measured ones, and DD-PBE0's and HISS's are 8 to 9% over.", "hops": "We found no measured barrier or rate that is known to be this defect's, so these values are unchecked. Models of films' anneals and transistors' drift that were built on like calculations have missed their tests against measurements."}, "density_g/cm³": 6.48, "sites": "8 in 8 cells, each chosen at random, apart from its cell's others", "mean_gap_eV": {"r²SCAN": 0.86, "HSE06": 1.9, "DD-PBE0": 2.55, "HISS": 2.78, "HSE06, relaxed": 1.98}, "sites_that_trap_no_further_electrons_in_r²SCAN,_which_alone_searched_them": 0, "other_sites_by_their_stable_charge_at_the_conduction_edge,_before_any_hop": {"r²SCAN": {"+2": 8}, "HSE06": {"+2": 8}, "DD-PBE0": {"+2": 8}, "HISS": {"+2": 8}, "HSE06, relaxed": {"+2": 7}}, "sites_whose_lowest_way_out_found_in_r²SCAN_is_to_ionise,_by_charge": {"0": 3}, "the level (+2/0) from the conduction edge, in eV": {"sites": 7, "mean": {"r²SCAN": 1.18, "HSE06": 1.04, "DD-PBE0": 0.76, "HISS": 0.66, "HSE06, relaxed": 1.01}, "standard_deviation": {"r²SCAN": 0.1, "HSE06": 0.1, "DD-PBE0": 0.1, "HISS": 0.15, "HSE06, relaxed": 0.11}, "least": {"r²SCAN": 1.01, "HSE06": 0.86, "DD-PBE0": 0.57, "HISS": 0.43, "HSE06, relaxed": 0.84}, "most": {"r²SCAN": 1.33, "HSE06": 1.17, "DD-PBE0": 0.88, "HISS": 0.84, "HSE06, relaxed": 1.14}}, "the level (+2/0) from the conduction edge once each charge has made the most downhill of its lowest few hops, if any, in eV": {"sites": 7, "mean": {"r²SCAN": 1.13, "HSE06": 0.99, "DD-PBE0": 0.7, "HISS": 0.62, "HSE06, relaxed": 0.95}, "standard_deviation": {"r²SCAN": 0.14, "HSE06": 0.17, "DD-PBE0": 0.17, "HISS": 0.19, "HSE06, relaxed": 0.17}, "least": {"r²SCAN": 0.94, "HSE06": 0.7, "DD-PBE0": 0.42, "HISS": 0.35, "HSE06, relaxed": 0.66}, "most": {"r²SCAN": 1.33, "HSE06": 1.17, "DD-PBE0": 0.88, "HISS": 0.84, "HSE06, relaxed": 1.14}}, "the formation energy at charge +2, in eV": {"sites": 8, "mean": {"r²SCAN": 1.21, "HSE06": 1.3, "DD-PBE0": 1.88, "HISS": 2.21, "HSE06, relaxed": 1.39}, "standard_deviation": {"r²SCAN": 0.32, "HSE06": 0.34, "DD-PBE0": 0.34, "HISS": 0.39, "HSE06, relaxed": 0.37}, "least": {"r²SCAN": 0.6, "HSE06": 0.74, "DD-PBE0": 1.32, "HISS": 1.69, "HSE06, relaxed": 0.81}, "most": {"r²SCAN": 1.78, "HSE06": 1.94, "DD-PBE0": 2.52, "HISS": 2.93, "HSE06, relaxed": 2.07}}, "the formation energy at charge 0, in eV": {"sites": 7, "mean": {"r²SCAN": 3.58, "HSE06": 3.38, "DD-PBE0": 3.38, "HISS": 3.52, "HSE06, relaxed": 3.38}, "standard_deviation": {"r²SCAN": 0.27, "HSE06": 0.3, "DD-PBE0": 0.31, "HISS": 0.37, "HSE06, relaxed": 0.31}, "least": {"r²SCAN": 3.27, "HSE06": 3.07, "DD-PBE0": 3.07, "HISS": 3.1, "HSE06, relaxed": 3.07}, "most": {"r²SCAN": 4.04, "HSE06": 3.98, "DD-PBE0": 3.98, "HISS": 4.28, "HSE06, relaxed": 3.98}}, "the energy of filling the same site's vacancy from H₂, from charge 0 to 0, for each H and with electrons at the conduction edge, in eV": {"sites": 5, "mean": {"HSE06": 0.2, "DD-PBE0": 0.19, "HISS": 0.07, "HSE06, relaxed": 0.2}, "standard_deviation": {"r²SCAN": 0.14, "HSE06": 0.18, "DD-PBE0": 0.18, "HISS": 0.23, "HSE06, relaxed": 0.17}, "least": {"r²SCAN": -0.04, "HSE06": -0.07, "DD-PBE0": -0.08, "HISS": -0.27, "HSE06, relaxed": -0.06}, "most": {"r²SCAN": 0.31, "HSE06": 0.34, "DD-PBE0": 0.33, "HISS": 0.29, "HSE06, relaxed": 0.34}}, "the energy of filling the same site's vacancy from H₂, from charge +2 to 0, for each H and with electrons at the conduction edge, in eV": {"sites": 8, "mean": {"r²SCAN": 0.84, "HSE06": 0.69, "DD-PBE0": 0.4, "HISS": 0.25}, "standard_deviation": {"r²SCAN": 0.54, "HSE06": 0.54, "DD-PBE0": 0.54, "HISS": 0.6}, "least": {"r²SCAN": 0.03, "HSE06": -0.15, "DD-PBE0": -0.45, "HISS": -0.67}, "most": {"r²SCAN": 1.69, "HSE06": 1.56, "DD-PBE0": 1.27, "HISS": 1.23}}, "the barrier of the lowest hop found at charge 0 (H moves among the metals), in eV": {"sites": 7, "mean": {"r²SCAN": 0.84, "HSE06": 0.91, "DD-PBE0": 0.91, "HISS": 1.01, "HSE06, relaxed": 0.91}, "standard_deviation": {"r²SCAN": 0.45, "HSE06": 0.46, "DD-PBE0": 0.46, "HISS": 0.46, "HSE06, relaxed": 0.45}, "least": {"r²SCAN": 0.24, "HSE06": 0.27, "DD-PBE0": 0.27, "HISS": 0.37, "HSE06, relaxed": 0.28}, "most": {"r²SCAN": 1.52, "HSE06": 1.65, "DD-PBE0": 1.65, "HISS": 1.76, "HSE06, relaxed": 1.65}, "note": "In r²SCAN the defect would probably ionise first at 2 of them."}, "log10 of the rate per second of the lowest hop found at charge 0 (H moves among the metals), at 100 °C": {"sites": 7, "mean": {"r²SCAN": 2.0, "HSE06": 1.1, "DD-PBE0": 1.1, "HISS": -0.2, "HSE06, relaxed": 1.1}, "standard_deviation": {"r²SCAN": 6.1, "HSE06": 6.2, "DD-PBE0": 6.2, "HISS": 6.2, "HSE06, relaxed": 6.2}}, "log10 of the rate per second of the lowest hop found at charge 0 (H moves among the metals), at 250 °C": {"sites": 7, "mean": {"r²SCAN": 5.2, "HSE06": 4.5, "DD-PBE0": 4.5, "HISS": 3.6, "HSE06, relaxed": 4.5}, "standard_deviation": {"r²SCAN": 4.4, "HSE06": 4.4, "DD-PBE0": 4.4, "HISS": 4.4, "HSE06, relaxed": 4.4}}, "log10 of the rate per second of the lowest hop found at charge 0 (H moves among the metals), at 400 °C": {"sites": 7, "mean": {"r²SCAN": 6.9, "HSE06": 6.4, "DD-PBE0": 6.4, "HISS": 5.7, "HSE06, relaxed": 6.4}, "standard_deviation": {"r²SCAN": 3.4, "HSE06": 3.4, "DD-PBE0": 3.4, "HISS": 3.4, "HSE06, relaxed": 3.4}}}